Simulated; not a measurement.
{"formula": "LiYb4AuO8", "space_group": "Cmmm", "property": "magnetic ground state among collinear orders", "method": {"name": "r²SCAN", "program": "dft", "known_error": "On compounds of Ce, Yb and the actinides in our tests, it told rightly whether a magnet has a net moment or is an antiferromagnet in 29 of 41, and gave moments to 30 of 43 that have no magnetic order. Its competing phases and elements may have used any of our builds. Put on one zero, their energies agreed within 0.13 meV per atom in nine of ten, but about one magnetic run in fifty ended in another state."}, "notes": ["The moments are spins alone, and a site's is that within a sphere whose radius is about 0.4 of its atom's shortest bond.", "A label such as Yb1 counts that element's sites, in the structure's order.", "The values with spin–orbit coupling rest on a further run, with no atom moved and the spins started along c. All the others leave it out.", "r²SCAN binds trivalent Yb too weakly, by about 0.6 eV for each Yb atom beyond its usual error, and divalent YbCl₂ by 0.4, in our tests against measurement. It also puts Yb's filled 4f levels too high, which narrows the gap of a compound of divalent Yb or closes it.", "Beside the open 4f shell of trivalent Ce, Eu or Yb, the gap in r²SCAN usually opens at the 4f levels, and was 4 to 8 times too narrow in our tests on five oxides."], "caution": "Some of these results are doubtful; see the notes after them.", "structure": {"cell": {"a": 5.447, "b": 11.378, "c": 5.446}, "sites": [["Li", "2a", 0, 0, 0], ["Yb", "4i", 0, 0.3485, 0], ["Yb", "4j", 0, 0.1517, 0.5], ["Au", "2c", 0.5, 0, 0.5], ["O", "8m", 0.25, 0.25, 0.2498], ["O", "8o", 0.2452, 0, 0.2452]], "relaxed_in": "r²SCAN", "starting_structure": "a guess, made by putting other elements into another crystal's structure, and relaxing or resizing it with learned potentials"}, "values": {"magnetic_order": "antiferromagnetic", "kind_of_order_is_decided_in_this_method": true, "net_moment_μB_per_formula_unit": 0.0, "site_moments_μB": {"Yb1": [0.9, -0.9], "Yb2": [0.9, -0.9], "O1": [0.06, -0.06]}, "with_spin_orbit": {"sizes_of_spin_moments_μB": {"Yb": 0.83}}, "without_it_on_the_same_k_points": {"sizes_of_spin_moments_μB": {"Yb": 0.9}}, "list_of_orders": [{"order": "the ground state's order (spins opposed in all of the Yb1–Yb1 pairs at 3.45 Å, all of the Yb2–Yb2 pairs at 3.45 Å, none at 3.52 Å, none of the Yb1–Yb2 pairs at 3.52 Å and all at 5.17 Å)", "energy_meV_per_magnetic_atom": -1.1}, {"order": "spins opposed in all of the Yb1–Yb1 pairs at 3.45 Å, all of the Yb2–Yb2 pairs at 3.45 Å, none at 3.52 Å, half of the Yb1–Yb2 pairs at 3.52 Å and half at 5.17 Å", "energy_meV_per_magnetic_atom": -0.8}, {"order": "spins opposed in all of the Yb1–Yb1 pairs at 3.45 Å, all of the Yb2–Yb2 pairs at 3.45 Å, half at 3.52 Å, half of the Yb1–Yb2 pairs at 3.52 Å and half at 5.17 Å", "energy_meV_per_magnetic_atom": -0.7}, {"order": "parallel spins", "energy_meV_per_magnetic_atom": 0}]}, "ground_state": {"method": "r²SCAN", "program": "dft", "energy_above_hull_meV_per_atom": 72}, "notes_on_the_results": {"notes": ["By their coarse meshes of k-points, the list's energies can be several meV off.", "Spins are opposed in all of the Yb1–Yb1 pairs at 3.45 Å and in all of the Yb2–Yb2 pairs at 3.45 Å. The spins form (010) layers 2.2 to 3.5 Å apart, two up and two down. The pairs that O bridges at over 140° are Yb–O–Yb at 5.17 Å (178°), all opposed.", "This is the lowest state found from 27 collinear starts. The list's distances and energies, per Yb, are from rougher runs with fewer k-points, on the structure relaxed from parallel spins. With the full k-points, and relaxed only where that promised a gain, this state lies 1.1 meV per Yb below parallel spins. Relaxing this order promised next to no gain, so its structure is the one to which the parallel start relaxed. The list leaves out further states, from −0.5 up.", "The ground state's band edges weren't searched for again with spin–orbit coupling, so its gap with that may be too wide."]}}